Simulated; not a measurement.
{"formula": "Rb3NaTh2Te6", "space_group": "C2/m", "property": "electric field gradients and quadrupole couplings", "method": {"name": "r²SCAN+rVV10", "program": "dft", "known_error": "In our tests on 74 crystals, 83 quadrupole couplings of various elements lay typically 10% from the measured ones, and within 25% four times in five, though small ones can be far off."}, "notes": ["The gradients are for atoms at rest. Vzz is the tensor's principal value of largest size. A coupling is the size of eQVzz/h, for the isotope's tabulated quadrupole moment Q (Stone, IAEA, INDC(NDS)-0833, 2021). A site's number counts its element's sites in the structure's order.", "Spin–orbit coupling is left out, which can move the gradients at and beside Th and Te. In our tests it moved some heavy elements' by next to nothing, and Bi's in Bi₂Se₃ by over half.", "We haven't compared a gradient at Th with measurement, so the known error doesn't cover it.", "The remaining notes are on the crystal's structure and ground state.", "The gap in r²SCAN+rVV10 is typically 20 to 30% too narrow, by our tests."], "caution": "Some of these results are doubtful; see the notes after them.", "values": {"sites": {"Rb1": {"Vzz_1e21_V_per_m2": 4.65, "asymmetry": 0.83, "isotope": "87Rb", "quadrupole_coupling_size_MHz": 15.0, "highest_NQR_line_MHz": 8.32}, "Rb2": {"Vzz_1e21_V_per_m2": -3.21, "asymmetry": 0.6, "isotope": "87Rb", "quadrupole_coupling_size_MHz": 10.4, "highest_NQR_line_MHz": 5.49}, "Na": {"Vzz_1e21_V_per_m2": 0.53, "asymmetry": 0.09, "Vzz_axis": "at 85° to its shortest bond (to Te)", "isotope": "23Na", "quadrupole_coupling_size_MHz": 1.34, "highest_NQR_line_MHz": 0.669}, "Th": {"Vzz_1e21_V_per_m2": 8.11, "asymmetry": 0.92, "isotope": "229Th", "quadrupole_coupling_size_MHz": 610, "highest_NQR_line_MHz": 163}, "Te1": {"Vzz_1e21_V_per_m2": -3.27, "asymmetry": 0.41}, "Te2": {"Vzz_1e21_V_per_m2": 1.64, "asymmetry": 0.91}, "Te3": {"Vzz_1e21_V_per_m2": -5.01, "asymmetry": 0.95}}}, "structure": {"cell": {"a": 21.565, "b": 4.638, "c": 9.966, "beta": 108.61}, "sites": [["Rb", "2a", 0, 0, 0], ["Rb", "4i", 0.3425, 0, 0.672], ["Na", "2c", 0, 0, 0.5], ["Th", "4i", 0.3391, 0, 0.1783], ["Te", "4i", 0.1679, 0, 0.6163], ["Te", "4i", 0.1787, 0, 0.0543], ["Te", "4i", 0.4843, 0, 0.2615]], "relaxed_in": "r²SCAN+rVV10", "starting_structure": "a calculated one from the Alexandria database"}, "ground_state": {"method": "r²SCAN+rVV10", "program": "dft", "energy_above_hull_meV_per_atom": 25, "magnetic_order": "none"}, "notes_on_the_results": {"notes": ["Where the asymmetry is near 1, Vzz's sign and axis say little."]}, "run_times": {"this_property": ["r²SCAN+rVV10 single point with electric field gradients (12 atoms, 96 k-points): 19 s on 16 vCPUs (Intel Xeon)."]}}